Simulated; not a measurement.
{"material": "amorphous Al₀.₈Si₀.₂O₀.₆₄N₀.₆₄ on InGaAs₂", "family": "amorphous insulators on silicon, germanium and other cubic channels", "design": {"channel": "InGaAs2", "host": "Al", "guest": "Si", "share": 0.2, "nitrogen": 0.5}, "what": "one periodic stack of amorphous Al₀.₈Si₀.₂O₀.₆₄N₀.₆₄ and InGaAs₂(001), with two interfaces", "formula": "Al64Ga24In24As40N56O56Si16", "method": "A stack is periodic, with two abrupt interfaces on InGaAs₂(001), and has no native oxide, interlayer, hydrogen or fixed charge. Both of the channel's faces end in Ga and In. The insulator has just enough extra anions to take the electrons of the faces' cut bonds. The channel is an unstrained, ordered cell of eight atoms, and not a random alloy. The insulator was melted and quenched between the faces by the learned potential PET-MAD, with every mass set to 25 u, under restraints that keep the channel whole, its back bonds free of anions, the anions apart and the film unpolarised. Then r²SCAN relaxed it for up to about eight steps at one k-point, with the channel's inner planes held, and lined up the two sides by the potentials at their atoms. The insulator's edges are medians over 6 cells of the glass alone, which PET-MAD quenched and r²SCAN relaxed. They are from PBE0 with 1/ε∞ of exact exchange, in one snapshot of PET-MAD's zero-point and 300 K vibrations. The channel's edges are HSE06's at r²SCAN's lattice, with the valence edge raised as spin–orbit coupling raises r²SCAN's. The code is our DFT code, but for the channel's lattice and spin–orbit shift and the glass's ε∞, which are VASP's.", "check_against_measurements": {"summary": "This method failed its check, against internal photoemission from one group on 12 channels and photoemission from seven groups on silicon. Between channels, a change in the insulator's conduction edge over the channel's valence edge was 0.68 eV off (root mean square), where 0.5 was allowed and predicting no change gives 0.70. A change of insulator was 0.69 eV off for electrons, against 0.64, and 0.87 for holes, against 0.92. Without silica, both were about twice as far off as predicting no change. Against internal photoemission, the conduction edges of insulators other than silica lay 0.5 eV too low on silicon, on average, and 0.5 eV too high on germanium. Barriers for holes were 0.7 eV too high on average, and Al₂O₃'s and HfO₂'s on silicon 0.9 to 2.3 eV too high. Nine of the alloy channels weren't compared, SiGe among them. The channel's gap, which the barrier for electrons subtracts, is unchecked, as are the density, the permittivity and the bonds.", "properties": {}}, "caveats": ["The potential feels no long-range field, and it sets where the ions near the interface end up, and so the interface's dipole. Melting eight pairs again in r²SCAN moved their mean barriers by up to 0.7 eV, and the standard errors leave that out.", "A stack has a gap if r²SCAN gives it over 0.3 eV at its one k-point. The others are averaged in, and the mean is unsound if they are the majority.", "By our own rule, a cell is partly crystallised if its cations' strongest Bragg peak is over half a perfect crystal's. Glassy ones have 0.15 to 0.4 of it, and some lie between.", "The hybrid's gaps of these glasses can miss those of real films by about 2 eV either way. Silica's is 9.9 eV against a measured 8.9 (Afanas'ev and Stesmans, 2000)."], "against_photoemission": "This very pair wasn't compared. In the check's Al₂O₃ on InGaAs₂, the insulator's conduction edge over the channel's valence edge is 0.27 eV below one group's measured value, and the barrier for holes is 1.33 eV above what follows from that group's gap of the insulator. Nitrogen moves the valence edge, and this design may miss by another amount.", "this_stack": {"electron_barrier_ev": 2.882, "hole_barrier_ev": 1.713, "r2scan_gap_at_one_k_point_ev": 0.728}, "mean_of_all_stacks": {"electron_barrier_ev": 2.698, "hole_barrier_ev": 1.896, "percent_with_a_gap": 70.0}, "partly_crystallised": false, "strongest_bragg_peak_of_the_cations": 0.219, "mean_atom_of_the_channel_faces": {"bonds_to_insulator_anions": 1.938, "bonds_to_insulator_cations": 0.5, "bonds_along_the_face": 0.0, "share_with_under_four_bonds": 0.25}, "largest_force_left_ev_angstrom": 0.125, "quench_ps": 13.8, "structure_from_learned_potential": {"lattice_angstrom": [[11.782, 0.0, 0.0], [0.0, 11.782, 0.0], [0.0, 0.0, 32.597]], "sites_fractional": [["Ga", 0.9598, 0.9831, 0.4565], ["In", 0.2401, 0.2619, 0.4651], ["Ga", 0.99, 0.4927, 0.4426], ["In", 0.1797, 0.725, 0.466], ["Ga", 0.4825, 0.0047, 0.4337], ["In", 0.731, 0.2386, 0.4616], ["Ga", 0.5448, 0.5421, 0.4386], ["In", 0.7165, 0.7657, 0.449], ["As", 0.1147, 0.3624, 0.4059], ["As", 0.3631, 0.1433, 0.4029], ["As", 0.1035, 0.8753, 0.4131], ["As", 0.3783, 0.643, 0.4069], ["As", 0.6228, 0.3684, 0.4062], ["As", 0.878, 0.1303, 0.4115], ["As", 0.6055, 0.879, 0.3959], ["As", 0.8751, 0.6384, 0.4081], ["Ga", 0.9998, 0.2446, 0.361], ["In", 0.2446, 0.9965, 0.3619], ["Ga", 0.9985, 0.75, 0.3619], ["In", 0.2555, 0.5011, 0.3633], ["Ga", 0.4966, 0.25, 0.36], ["In", 0.7555, 0.0065, 0.3598], ["Ga", 0.4896, 0.7431, 0.3572], ["In", 0.753, 0.5016, 0.3613], ["As", 0.1151, 0.125, 0.3163], ["As", 0.385, 0.375, 0.3163], ["As", 0.1151, 0.625, 0.3163], ["As", 0.385, 0.875, 0.3163], ["As", 0.6151, 0.125, 0.3163], ["As", 0.885, 0.375, 0.3163], ["As", 0.6151, 0.625, 0.3163], ["As", 0.885, 0.875, 0.3163], ["Ga", 0.0, 0.0, 0.2711], ["In", 0.25, 0.25, 0.2711], ["Ga", 0.0, 0.5, 0.2711], ["In", 0.25, 0.75, 0.2711], ["Ga", 0.5, 0.0, 0.2711], ["In", 0.75, 0.25, 0.2711], ["Ga", 0.5, 0.5, 0.2711], ["In", 0.75, 0.75, 0.2711], ["As", 0.1151, 0.375, 0.2259], ["As", 0.385, 0.125, 0.2259], ["As", 0.1151, 0.875, 0.2259], ["As", 0.385, 0.625, 0.2259], ["As", 0.6151, 0.375, 0.2259], ["As", 0.885, 0.125, 0.2259], ["As", 0.6151, 0.875, 0.2259], ["As", 0.885, 0.625, 0.2259], ["Ga", 0.0, 0.25, 0.1807], ["In", 0.25, 0.0, 0.1807], ["Ga", 0.0, 0.75, 0.1807], ["In", 0.25, 0.5, 0.1807], ["Ga", 0.5, 0.25, 0.1807], ["In", 0.75, 0.0, 0.1807], ["Ga", 0.5, 0.75, 0.1807], ["In", 0.75, 0.5, 0.1807], ["As", 0.1151, 0.125, 0.1355], ["As", 0.385, 0.375, 0.1355], ["As", 0.1151, 0.625, 0.1355], ["As", 0.385, 0.875, 0.1355], ["As", 0.6151, 0.125, 0.1355], ["As", 0.885, 0.375, 0.1355], ["As", 0.6151, 0.625, 0.1355], ["As", 0.885, 0.875, 0.1355], ["Ga", 0.0117, 0.9983, 0.0896], ["In", 0.2508, 0.2508, 0.0879], ["Ga", 0.9968, 0.5008, 0.0896], ["In", 0.2463, 0.7507, 0.0882], ["Ga", 0.5008, 0.9967, 0.0925], ["In", 0.7545, 0.2521, 0.0895], ["Ga", 0.5119, 0.4862, 0.0919], ["In", 0.7552, 0.7461, 0.0897], ["As", 0.1237, 0.3936, 0.0418], ["As", 0.3899, 0.1168, 0.043], ["As", 0.1219, 0.8845, 0.0393], ["As", 0.3852, 0.5991, 0.0488], ["As", 0.6375, 0.3881, 0.0413], ["As", 0.9074, 0.1391, 0.0458], ["As", 0.6286, 0.8881, 0.0491], ["As", 0.8943, 0.6301, 0.0414], ["Ga", 0.0227, 0.2603, 0.9978], ["In", 0.3011, 0.9669, 0.9903], ["Ga", 0.9677, 0.7935, 0.9934], ["In", 0.2409, 0.5263, 0.9897], ["Ga", 0.547, 0.2191, 0.0111], ["In", 0.7909, 0.0094, 0.9988], ["Ga", 0.4904, 0.7588, 0.0258], ["In", 0.7456, 0.5613, 0.9859], ["Si", 0.4217, 0.6336, 0.508], ["O", 0.4804, 0.8863, 0.5687], ["N", 0.4037, 0.4331, 0.8986], ["O", 0.1297, 0.1372, 0.6477], ["N", 0.2499, 0.7811, 0.5939], ["Al", 0.7835, 0.4395, 0.7508], ["Al", 0.5982, 0.0552, 0.8449], ["N", 0.2906, 0.9619, 0.6431], ["O", 0.2434, 0.7897, 0.7077], ["Al", 0.1353, 0.8664, 0.6105], ["N", 0.3381, 0.5884, 0.7406], ["Si", 0.7452, 0.6084, 0.5983], ["N", 0.82, 0.6141, 0.5471], ["O", 0.5239, 0.6263, 0.5427], ["Al", 0.0059, 0.537, 0.7671], ["Al", 0.847, 0.7352, 0.8104], ["O", 0.6004, 0.3672, 0.8813], ["O", 0.4899, 0.7755, 0.7272], ["Al", 0.3575, 0.1464, 0.8326], ["O", 0.9116, 0.9626, 0.7279], ["Al", 0.2866, 0.3213, 0.9026], ["N", 0.1385, 0.7506, 0.851], ["Al", 0.4532, 0.1161, 0.7609], ["N", 0.7217, 0.9724, 0.583], ["Al", 0.7515, 0.9608, 0.5289], ["N", 0.039, 0.5491, 0.9215], ["N", 0.9213, 0.8885, 0.8218], ["O", 0.9907, 0.8024, 0.5891], ["Al", 0.6875, 0.5581, 0.8998], ["Al", 0.3767, 0.8503, 0.6105], ["O", 0.4089, 0.2591, 0.4881], ["O", 0.4464, 0.758, 0.4888], ["Si", 0.0398, 0.6633, 0.8274], ["Al", 0.9552, 0.992, 0.7804], ["N", 0.8037, 0.4612, 0.8846], ["Al", 0.8965, 0.1255, 0.5395], ["O", 0.1921, 0.0219, 0.7178], ["Al", 0.6186, 0.296, 0.7994], ["O", 0.2546, 0.1055, 0.5045], ["Al", 0.1607, 0.1121, 0.546], ["O", 0.9394, 0.1808, 0.8704], ["Al", 0.9181, 0.3005, 0.6156], ["O", 0.2694, 0.3949, 0.7864], ["O", 0.0994, 0.5385, 0.7262], ["Al", 0.6015, 0.8941, 0.6087], ["Al", 0.9736, 0.6791, 0.5563], ["Al", 0.6283, 0.1679, 0.9351], ["N", 0.5198, 0.9128, 0.845], ["Al", 0.6087, 0.0308, 0.6821], ["N", 0.417, 0.3205, 0.7325], ["Si", 0.3198, 0.5037, 0.6361], ["O", 0.081, 0.5285, 0.8164], ["O", 0.6779, 0.7272, 0.5881], ["O", 0.7287, 0.8002, 0.8432], ["Al", 0.4067, 0.1202, 0.5127], ["O", 0.7385, 0.6614, 0.7834], ["N", 0.3005, 0.9873, 0.8331], ["Si", 0.8366, 0.1556, 0.8341], ["N", 0.0232, 0.2668, 0.9404], ["O", 0.8527, 0.8878, 0.901], ["Al", 0.2412, 0.0176, 0.7756], ["N", 0.9206, 0.3675, 0.5653], ["Si", 0.4481, 0.3061, 0.6817], ["Al", 0.5666, 0.7646, 0.8681], ["Al", 0.8807, 0.4667, 0.6626], ["N", 0.0516, 0.813, 0.9444], ["Si", 0.4237, 0.6938, 0.758], ["N", 0.8172, 0.8416, 0.9854], ["N", 0.0897, 0.574, 0.5651], ["O", 0.4886, 0.394, 0.8076], ["Si", 0.7954, 0.6525, 0.6829], ["O", 0.1043, 0.9669, 0.7895], ["Al", 0.1116, 0.6857, 0.9228], ["N", 0.3459, 0.9375, 0.9254], ["Al", 0.2737, 0.1158, 0.6313], ["O", 0.6524, 0.238, 0.5937], ["Al", 0.8949, 0.1875, 0.9242], ["Al", 0.8998, 0.5735, 0.9006], ["N", 0.2577, 0.6471, 0.9406], ["N", 0.7466, 0.269, 0.8322], ["O", 0.2372, 0.4191, 0.6054], ["N", 0.6047, 0.83, 0.919], ["O", 0.3911, 0.2069, 0.6468], ["N", 0.6527, 0.4968, 0.5957], ["O", 0.496, 0.8049, 0.638], ["O", 0.8798, 0.75, 0.6962], ["Si", 0.715, 0.2585, 0.6882], ["Al", 0.7939, 0.0557, 0.6211], ["O", 0.4506, 0.5056, 0.4839], ["O", 0.9256, 0.4134, 0.4885], ["N", 0.148, 0.3448, 0.8712], ["O", 0.2551, 0.1859, 0.5807], ["N", 0.9047, 0.1521, 0.5962], ["O", 0.6031, 0.5136, 0.9442], ["Al", 0.0801, 0.9029, 0.8401], ["Al", 0.2904, 0.3338, 0.5655], ["O", 0.6262, 0.3227, 0.5094], ["O", 0.8292, 0.5318, 0.71], ["N", 0.5191, 0.1583, 0.8111], ["Al", 0.3562, 0.7769, 0.9352], ["N", 0.6735, 0.8352, 0.5083], ["O", 0.5474, 0.0388, 0.6321], ["Si", 0.2201, 0.9107, 0.6859], ["O", 0.0928, 0.8728, 0.6643], ["N", 0.9142, 0.9916, 0.6518], ["O", 0.6527, 0.6147, 0.4733], ["O", 0.6603, 0.8947, 0.6733], ["O", 0.0329, 0.1799, 0.5224], ["N", 0.4048, 0.7177, 0.8849], ["Al", 0.0975, 0.1874, 0.8817], ["N", 0.4333, 0.3915, 0.562], ["N", 0.7523, 0.0404, 0.8457], ["Si", 0.6396, 0.5855, 0.802], ["O", 0.5189, 0.2646, 0.9548], ["Al", 0.1135, 0.1627, 0.7014], ["N", 0.0964, 0.0098, 0.8848], ["O", 0.6441, 0.1088, 0.9842], ["O", 0.5586, 0.082, 0.8988], ["Al", 0.5026, 0.9423, 0.9067], ["Al", 0.9495, 0.8694, 0.6839], ["O", 0.662, 0.6629, 0.6846], ["Al", 0.1703, 0.5148, 0.5177], ["N", 0.0978, 0.9964, 0.5768], ["Al", 0.5028, 0.5199, 0.5824], ["Al", 0.5132, 0.8738, 0.5154], ["Al", 0.0169, 0.8929, 0.544], ["N", 0.9744, 0.683, 0.7813], ["N", 0.1825, 0.2952, 0.7145], ["Al", 0.1935, 0.7015, 0.5543], ["Al", 0.1266, 0.4261, 0.6908], ["Si", 0.7425, 0.3355, 0.8792], ["N", 0.3713, 0.7683, 0.7988], ["O", 0.9161, 0.0559, 0.948], ["Al", 0.088, 0.404, 0.9211], ["N", 0.2816, 0.6254, 0.5164], ["O", 0.5206, 0.5934, 0.7751], ["Al", 0.5273, 0.3932, 0.9302], ["N", 0.1809, 0.36, 0.5212], ["N", 0.7535, 0.242, 0.919], ["N", 0.2854, 0.1729, 0.8831], ["O", 0.923, 0.6623, 0.8563], ["Al", 0.7529, 0.8047, 0.9356], ["Al", 0.8965, 0.2503, 0.754], ["O", 0.6833, 0.4567, 0.7894], ["N", 0.7402, 0.293, 0.7381], ["Al", 0.6658, 0.3651, 0.6226], ["N", 0.5962, 0.5968, 0.8528], ["Si", 0.4065, 0.904, 0.8122], ["N", 0.9133, 0.9723, 0.5123], ["O", 0.2851, 0.5573, 0.8475], ["N", 0.9111, 0.1371, 0.7904], ["N", 0.5847, 0.2923, 0.6655], ["O", 0.3992, 0.5881, 0.6116], ["Al", 0.5205, 0.1736, 0.6134], ["Al", 0.0184, 0.0677, 0.6194], ["Al", 0.8524, 0.4676, 0.534], ["O", 0.3922, 0.8074, 0.9872], ["Al", 0.1944, 0.4428, 0.8314], ["O", 0.5297, 0.1013, 0.7172], ["Al", 0.6342, 0.2006, 0.5427], ["O", 0.9274, 0.4041, 0.7639], ["Al", 0.4832, 0.3732, 0.5108], ["Al", 0.1083, 0.5015, 0.615], ["N", 0.7839, 0.6507, 0.9294], ["Al", 0.5704, 0.778, 0.6838], ["N", 0.2034, 0.5529, 0.6607], ["Al", 0.3415, 0.5765, 0.8998], ["N", 0.0778, 0.768, 0.519], ["N", 0.7465, 0.1152, 0.6776], ["Al", 0.4097, 0.4637, 0.7647], ["O", 0.4925, 0.1492, 0.5571], ["Si", 0.2814, 0.2896, 0.7519], ["Al", 0.2568, 0.0151, 0.8879], ["O", 0.4029, 0.4224, 0.6612], ["Si", 0.8082, 0.9113, 0.8541], ["N", 0.2964, 0.1659, 0.778], ["N", 0.8413, 0.5991, 0.6362], ["Al", 0.5028, 0.4597, 0.855], ["N", 0.4839, 0.0063, 0.4885], ["O", 0.397, 0.9714, 0.7663], ["N", 0.0186, 0.4071, 0.6475], ["O", 0.2254, 0.3869, 0.9474], ["Al", 0.6698, 0.6899, 0.532], ["Al", 0.2197, 0.6366, 0.7102], ["N", 0.9618, 0.1819, 0.7079], ["Al", 0.0245, 0.3308, 0.5264], ["Si", 0.8803, 0.0714, 0.695], ["Al", 0.2933, 0.7112, 0.842], ["Al", 0.9881, 0.9423, 0.9227], ["N", 0.7499, 0.1293, 0.515], ["N", 0.7974, 0.3386, 0.652], ["O", 0.1077, 0.5584, 0.4705]]}, "structure_after_r2scan": {"lattice_angstrom": [[11.782, 0.0, 0.0], [0.0, 11.782, 0.0], [0.0, 0.0, 32.597]], "sites_fractional": [["Ga", 0.9618, 0.9804, 0.4587], ["In", 0.2364, 0.258, 0.466], ["Ga", 0.9883, 0.4893, 0.4433], ["In", 0.1765, 0.7206, 0.4681], ["Ga", 0.4804, 0.0012, 0.433], ["In", 0.7316, 0.2317, 0.4628], ["Ga", 0.5447, 0.538, 0.4398], ["In", 0.7159, 0.7608, 0.4496], ["As", 0.1142, 0.3611, 0.4062], ["As", 0.363, 0.1441, 0.4029], ["As", 0.1029, 0.871, 0.414], ["As", 0.3793, 0.6425, 0.4077], ["As", 0.6227, 0.3648, 0.4075], ["As", 0.8813, 0.1285, 0.4128], ["As", 0.6057, 0.8756, 0.3962], ["As", 0.875, 0.6371, 0.409], ["Ga", 0.9992, 0.2443, 0.3609], ["In", 0.2433, 0.9951, 0.3626], ["Ga", 0.9977, 0.7495, 0.362], ["In", 0.2559, 0.5017, 0.3636], ["Ga", 0.4972, 0.2506, 0.3599], ["In", 0.7557, 0.006, 0.3608], ["Ga", 0.4887, 0.7417, 0.3573], ["In", 0.7512, 0.4995, 0.362], ["As", 0.1151, 0.125, 0.3163], ["As", 0.385, 0.375, 0.3163], ["As", 0.1151, 0.625, 0.3163], ["As", 0.385, 0.875, 0.3163], ["As", 0.6151, 0.125, 0.3163], ["As", 0.885, 0.375, 0.3163], ["As", 0.6151, 0.625, 0.3163], ["As", 0.885, 0.875, 0.3163], ["Ga", 0.0, 0.0, 0.2711], ["In", 0.25, 0.25, 0.2711], ["Ga", 0.0, 0.5, 0.2711], ["In", 0.25, 0.75, 0.2711], ["Ga", 0.5, 0.0, 0.2711], ["In", 0.75, 0.25, 0.2711], ["Ga", 0.5, 0.5, 0.2711], ["In", 0.75, 0.75, 0.2711], ["As", 0.1151, 0.375, 0.2259], ["As", 0.385, 0.125, 0.2259], ["As", 0.1151, 0.875, 0.2259], ["As", 0.385, 0.625, 0.2259], ["As", 0.6151, 0.375, 0.2259], ["As", 0.885, 0.125, 0.2259], ["As", 0.6151, 0.875, 0.2259], ["As", 0.885, 0.625, 0.2259], ["Ga", 0.0, 0.25, 0.1807], ["In", 0.25, 0.0, 0.1807], ["Ga", 0.0, 0.75, 0.1807], ["In", 0.25, 0.5, 0.1807], ["Ga", 0.5, 0.25, 0.1807], ["In", 0.75, 0.0, 0.1807], ["Ga", 0.5, 0.75, 0.1807], ["In", 0.75, 0.5, 0.1807], ["As", 0.1151, 0.125, 0.1355], ["As", 0.385, 0.375, 0.1355], ["As", 0.1151, 0.625, 0.1355], ["As", 0.385, 0.875, 0.1355], ["As", 0.6151, 0.125, 0.1355], ["As", 0.885, 0.375, 0.1355], ["As", 0.6151, 0.625, 0.1355], ["As", 0.885, 0.875, 0.1355], ["Ga", 0.0102, 0.9975, 0.0901], ["In", 0.2503, 0.2512, 0.0887], ["Ga", 0.9939, 0.5044, 0.0905], ["In", 0.2473, 0.7499, 0.0879], ["Ga", 0.4979, 0.9982, 0.0924], ["In", 0.7513, 0.2537, 0.0905], ["Ga", 0.5082, 0.4894, 0.0914], ["In", 0.7521, 0.749, 0.0889], ["As", 0.1219, 0.396, 0.0458], ["As", 0.3833, 0.1164, 0.0441], ["As", 0.1167, 0.8813, 0.04], ["As", 0.382, 0.5988, 0.0469], ["As", 0.6342, 0.3879, 0.0422], ["As", 0.9, 0.1358, 0.0489], ["As", 0.6246, 0.8913, 0.0489], ["As", 0.8915, 0.6307, 0.0417], ["Ga", 0.0047, 0.2714, 0.005], ["In", 0.2876, 0.9685, 0.9917], ["Ga", 0.9582, 0.7936, 0.9928], ["In", 0.2228, 0.5281, 0.9901], ["Ga", 0.5402, 0.2197, 0.0131], ["In", 0.7839, 0.0116, 0.9993], ["Ga", 0.4876, 0.761, 0.025], ["In", 0.7406, 0.5569, 0.9874], ["Si", 0.4186, 0.6252, 0.5088], ["O", 0.4791, 0.8735, 0.5682], ["N", 0.3887, 0.4343, 0.9031], ["O", 0.1247, 0.1294, 0.6495], ["N", 0.254, 0.7732, 0.5968], ["Al", 0.7742, 0.4366, 0.7533], ["Al", 0.5878, 0.057, 0.8462], ["N", 0.2877, 0.9535, 0.6453], ["O", 0.228, 0.7828, 0.7102], ["Al", 0.1406, 0.8639, 0.6124], ["N", 0.3199, 0.5815, 0.7469], ["Si", 0.7418, 0.6025, 0.5985], ["N", 0.8199, 0.609, 0.5487], ["O", 0.5185, 0.6191, 0.5443], ["Al", 0.9959, 0.5381, 0.7686], ["Al", 0.8365, 0.7347, 0.8118], ["O", 0.5867, 0.3688, 0.8836], ["O", 0.4615, 0.7626, 0.7256], ["Al", 0.3448, 0.144, 0.8342], ["O", 0.9041, 0.9594, 0.7303], ["Al", 0.2698, 0.3208, 0.9052], ["N", 0.1274, 0.7486, 0.8549], ["Al", 0.4373, 0.1346, 0.7617], ["N", 0.7246, 0.9594, 0.5844], ["Al", 0.7507, 0.9538, 0.5297], ["N", 0.0294, 0.5541, 0.9235], ["N", 0.9113, 0.8884, 0.8239], ["O", 0.9927, 0.7959, 0.5913], ["Al", 0.6759, 0.5581, 0.9025], ["Al", 0.3808, 0.8441, 0.6137], ["O", 0.4056, 0.2524, 0.4888], ["O", 0.4456, 0.7479, 0.4888], ["Si", 0.0287, 0.6622, 0.8298], ["Al", 0.9461, 0.9926, 0.7823], ["N", 0.7922, 0.4608, 0.8886], ["Al", 0.8924, 0.1207, 0.5414], ["O", 0.1884, 0.0166, 0.7197], ["Al", 0.5993, 0.3001, 0.8073], ["O", 0.2497, 0.0995, 0.5052], ["Al", 0.1561, 0.1064, 0.5468], ["O", 0.9296, 0.1857, 0.874], ["Al", 0.9141, 0.2968, 0.6159], ["O", 0.2532, 0.3896, 0.7904], ["O", 0.0864, 0.5363, 0.7269], ["Al", 0.6048, 0.8699, 0.6016], ["Al", 0.9739, 0.6733, 0.5586], ["Al", 0.6153, 0.1679, 0.9369], ["N", 0.5111, 0.9137, 0.847], ["Al", 0.5948, 0.0406, 0.686], ["N", 0.4069, 0.3085, 0.7395], ["Si", 0.3203, 0.4838, 0.6417], ["O", 0.0693, 0.5286, 0.8187], ["O", 0.6719, 0.7214, 0.5877], ["O", 0.7181, 0.8, 0.8446], ["Al", 0.4021, 0.1123, 0.5117], ["O", 0.732, 0.6514, 0.7867], ["N", 0.2918, 0.9847, 0.8344], ["Si", 0.8268, 0.1578, 0.8366], ["N", 0.9885, 0.2907, 0.9504], ["O", 0.8391, 0.891, 0.903], ["Al", 0.2325, 0.0133, 0.7769], ["N", 0.9173, 0.3596, 0.5651], ["Si", 0.4499, 0.2782, 0.6878], ["Al", 0.5562, 0.7645, 0.8698], ["Al", 0.875, 0.4643, 0.6634], ["N", 0.0425, 0.8189, 0.9448], ["Si", 0.4078, 0.6879, 0.7606], ["N", 0.8075, 0.8419, 0.9873], ["N", 0.0902, 0.5694, 0.5675], ["O", 0.4712, 0.3969, 0.8127], ["Si", 0.7923, 0.652, 0.6847], ["O", 0.0952, 0.9634, 0.7911], ["Al", 0.1014, 0.692, 0.9214], ["N", 0.3352, 0.9387, 0.9271], ["Al", 0.2684, 0.1082, 0.632], ["O", 0.641, 0.2324, 0.5952], ["Al", 0.8845, 0.1947, 0.9279], ["Al", 0.8888, 0.5748, 0.9027], ["N", 0.2457, 0.6519, 0.9434], ["N", 0.7338, 0.269, 0.8355], ["O", 0.2362, 0.4106, 0.6075], ["N", 0.592, 0.8301, 0.9216], ["O", 0.3917, 0.1918, 0.6451], ["N", 0.6511, 0.4902, 0.5953], ["O", 0.5097, 0.8122, 0.6408], ["O", 0.885, 0.7429, 0.6977], ["Si", 0.7153, 0.2609, 0.6891], ["Al", 0.7831, 0.0529, 0.6229], ["O", 0.4488, 0.4995, 0.4844], ["O", 0.9221, 0.4082, 0.4886], ["N", 0.1304, 0.343, 0.8743], ["O", 0.2493, 0.1796, 0.5817], ["N", 0.8982, 0.1462, 0.598], ["O", 0.5927, 0.5123, 0.9471], ["Al", 0.0693, 0.9002, 0.8412], ["Al", 0.2872, 0.3272, 0.567], ["O", 0.6232, 0.3171, 0.51], ["O", 0.8195, 0.5286, 0.7114], ["N", 0.506, 0.162, 0.8137], ["Al", 0.3472, 0.7785, 0.9373], ["N", 0.6709, 0.8288, 0.5089], ["O", 0.5568, 0.0321, 0.6337], ["Si", 0.2141, 0.9048, 0.688], ["O", 0.0875, 0.8754, 0.6651], ["N", 0.9033, 0.9873, 0.6542], ["O", 0.6534, 0.6087, 0.476], ["O", 0.6351, 0.9132, 0.7044], ["O", 0.0288, 0.1736, 0.5236], ["N", 0.3939, 0.7171, 0.8872], ["Al", 0.0901, 0.182, 0.8746], ["N", 0.4294, 0.3854, 0.5623], ["N", 0.7421, 0.0417, 0.8474], ["Si", 0.6277, 0.5809, 0.8042], ["O", 0.5067, 0.2643, 0.9576], ["Al", 0.1065, 0.1576, 0.7029], ["N", 0.0849, 0.0112, 0.8843], ["O", 0.6347, 0.1095, 0.9864], ["O", 0.5465, 0.0827, 0.9005], ["Al", 0.4919, 0.9429, 0.9077], ["Al", 0.9455, 0.8675, 0.686], ["O", 0.6623, 0.6794, 0.688], ["Al", 0.1669, 0.5098, 0.5195], ["N", 0.0957, 0.9915, 0.579], ["Al", 0.4996, 0.5117, 0.5838], ["Al", 0.5102, 0.8653, 0.5141], ["Al", 0.0154, 0.887, 0.5464], ["N", 0.9654, 0.684, 0.7838], ["N", 0.1701, 0.2919, 0.7174], ["Al", 0.1943, 0.6963, 0.5569], ["Al", 0.1179, 0.4221, 0.6923], ["Si", 0.7302, 0.3358, 0.8823], ["N", 0.3612, 0.7704, 0.8006], ["O", 0.9094, 0.0603, 0.95], ["Al", 0.0685, 0.4052, 0.9243], ["N", 0.2794, 0.6194, 0.5181], ["O", 0.5097, 0.5939, 0.7776], ["Al", 0.5147, 0.3933, 0.9331], ["N", 0.1777, 0.3543, 0.5225], ["N", 0.7402, 0.2423, 0.9219], ["N", 0.2698, 0.1722, 0.8839], ["O", 0.9113, 0.6628, 0.8583], ["Al", 0.7409, 0.8053, 0.9374], ["Al", 0.8925, 0.2494, 0.7556], ["O", 0.666, 0.4497, 0.7908], ["N", 0.7434, 0.2909, 0.7385], ["Al", 0.6582, 0.3602, 0.6241], ["N", 0.5852, 0.5966, 0.8554], ["Si", 0.4007, 0.9062, 0.8128], ["N", 0.9121, 0.9664, 0.5143], ["O", 0.2728, 0.5564, 0.8506], ["N", 0.9074, 0.1393, 0.7943], ["N", 0.5842, 0.3005, 0.67], ["O", 0.4083, 0.5674, 0.6202], ["Al", 0.513, 0.1576, 0.6113], ["Al", 0.011, 0.0601, 0.6215], ["Al", 0.8493, 0.4617, 0.5345], ["O", 0.3814, 0.8122, 0.9898], ["Al", 0.1801, 0.4422, 0.8344], ["O", 0.4948, 0.1314, 0.7116], ["Al", 0.6302, 0.1964, 0.5435], ["O", 0.9186, 0.4052, 0.7678], ["Al", 0.48, 0.3668, 0.5111], ["Al", 0.1103, 0.4961, 0.617], ["N", 0.773, 0.6517, 0.9319], ["Al", 0.5658, 0.7903, 0.6913], ["N", 0.203, 0.5426, 0.6636], ["Al", 0.3269, 0.5781, 0.9027], ["N", 0.0795, 0.764, 0.5215], ["N", 0.7384, 0.1156, 0.6796], ["Al", 0.3945, 0.4574, 0.7683], ["O", 0.4891, 0.1368, 0.5562], ["Si", 0.2653, 0.2863, 0.7555], ["Al", 0.2455, 0.0127, 0.8887], ["O", 0.3831, 0.3917, 0.669], ["Si", 0.7972, 0.9118, 0.8553], ["N", 0.2773, 0.1633, 0.7818], ["N", 0.8327, 0.5972, 0.638], ["Al", 0.4862, 0.4653, 0.8591], ["N", 0.4765, 0.9964, 0.4878], ["O", 0.3959, 0.9798, 0.7681], ["N", 0.0135, 0.4043, 0.6482], ["O", 0.2076, 0.3846, 0.9498], ["Al", 0.6666, 0.679, 0.5306], ["Al", 0.2103, 0.6294, 0.712], ["N", 0.9556, 0.175, 0.7105], ["Al", 0.0209, 0.3245, 0.526], ["Si", 0.8703, 0.0676, 0.6971], ["Al", 0.2839, 0.7114, 0.8438], ["Al", 0.9759, 0.9468, 0.9229], ["N", 0.746, 0.1217, 0.5169], ["N", 0.794, 0.336, 0.6515], ["O", 0.1031, 0.555, 0.4727]]}, "definitions": "The barrier for holes is the channel's valence edge less the insulator's, and that for electrons is the insulator's conduction edge less the channel's. By our own rule, the glass's valence edge passes over one filled level for every 20 anions, which in oxides usually puts it 0.2 to 0.7 eV under the highest, and with nitrogen can put it further. Its conduction edge passes over up to as many empty levels that are spread over fewer than ten atoms.", "run_times": ["r²SCAN and HSE06 on the channel's crystal in our DFT code (8 atoms): 279 s on 16 vCPUs (AMD EPYC).", "melt, quench and vibrations of the glass with PET-MAD, 6 runs (137 atoms): 1,323 to 1,389 s each on 4 vCPUs (Intel Xeon).", "r²SCAN relaxation of the glass in our DFT code, 6 runs (137 atoms): 91 to 356 s each on 16 vCPUs (AMD EPYC, Intel Xeon).", "levels of the glass in our DFT code, once with HSE06 and twice with dielectric-dependent PBE0, 6 runs (137 atoms): 165 to 398 s each on 16 vCPUs (AMD EPYC, Intel Xeon).", "melt and quench of the insulator on the channel with PET-MAD, 10 runs (280 atoms): 693 to 2,501 s each on 16 vCPUs (AMD EPYC, Intel Xeon).", "r²SCAN relaxation of the stack in our DFT code, 10 runs (280 atoms): 294 to 865 s each on 16 vCPUs (AMD EPYC, Intel Xeon)."]}